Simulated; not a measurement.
{"formula": "ScAu2In2", "space_group": "Pmmn", "property": "Bader charges", "method": {"name": "r²SCAN, with Bader's analysis of the density", "program": "our DFT code", "known_error": "In our tests on over 100 crystals, our DFT code's and VASP's mean charges of an element differed by 0.01 e in the median, and by about 0.3 e at most, in perchlorates, where our DFT code's match a calculation with all the electrons."}, "notes": ["Sites are numbered by element in the order of the structure's list, and are given only where an element's atoms differ by 0.05 e or more.", "A Bader charge is not an oxidation state: in a salt it's usually smaller, and in an alloy it also counts how the atoms share the space.", "Our own script averages the atoms' charges, and gives any maximum of the density on a bond between two like atoms of a non-metal or metalloid to those atoms.", "Electrons between the atoms, as in an electride, count as an atom's unless the density has a maximum there.", "The values leave out spin–orbit coupling."], "structure": {"origin_choice": 2, "cell": {"a": 4.762, "b": 4.781, "c": 9.521}, "sites": [["Sc", "2a", 0.25, 0.25, 0.171], ["Au", "2b", 0.25, 0.75, 0.0147], ["Au", "2b", 0.25, 0.75, 0.6656], ["In", "2a", 0.25, 0.25, 0.5014], ["In", "2a", 0.25, 0.25, 0.827]], "relaxed_in": "r²SCAN", "starting_structure": "a calculated one from the Alexandria database"}, "values": {"mean_charges_e": {"Sc": 1.64, "Au": -1.26, "In": 0.44}, "charges_of_unlike_sites_e": {"Au1": -1.21, "Au2": -1.31}, "mean_basin_volumes_Å3": {"Sc": 11.7, "Au": 26.5, "In": 21.8}}, "ground_state": {"method": "r²SCAN", "program": "our DFT code", "energy_above_hull_meV_per_atom": 31, "magnetic_order": "none"}, "run_times": {"this_property": ["Our DFT code, r²SCAN single point with Bader charges (10 atoms, 448 k-points): 39 s on 4 vCPUs (AMD EPYC)."]}}